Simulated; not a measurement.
{"formula": "LiTaSiO5", "space_group": "C2/c", "property": "Bader charges", "method": {"name": "r²SCAN, with Bader's analysis of the density", "program": "our DFT code", "known_error": "In our tests on over 100 crystals, our DFT code's and VASP's mean charges of an element differed by 0.01 e in the median, and by about 0.3 e at most, in perchlorates, where our DFT code's match a calculation with all the electrons."}, "notes": ["Sites are numbered by element in the order of the structure's list, and are given only where an element's atoms differ by 0.05 e or more.", "A Bader charge is not an oxidation state: in a salt it's usually smaller, and in an alloy it also counts how the atoms share the space.", "Our own script averages the atoms' charges, and gives any maximum of the density on a bond between two like atoms of a non-metal or metalloid to those atoms.", "The values leave out spin–orbit coupling.", "The remaining notes are on the crystal's structure and ground state.", "In a wide-gap oxide of Ti, V, Nb, Ta, Mo or W, the gap in r²SCAN is typically 0 to 15% below the measured edge of absorption, by our tests."], "values": {"mean_charges_e": {"Li": 0.91, "Ta": 3.13, "Si": 3.33, "O": -1.48}, "charges_of_unlike_sites_e": {"O1": -1.29, "O2": -1.51, "O3": -1.53}, "mean_basin_volumes_Å3": {"Li": 3.4, "Ta": 8.8, "Si": 2.8, "O": 16.1}}, "structure": {"cell": {"a": 7.423, "b": 7.949, "c": 7.421, "beta": 119.16}, "sites": [["Li", "4e", 0, 0.3166, 0.25], ["Ta", "4a", 0, 0, 0], ["Si", "4e", 0, 0.6422, 0.25], ["O", "4e", 0, 0.0761, 0.25], ["O", "8f", 0.0137, 0.2391, 0.5786], ["O", "8f", 0.1933, 0.488, 0.8542]], "relaxed_in": "r²SCAN", "starting_structure": "a calculated one from the Materials Cloud three-dimensional crystals database, as copied in the data set Massive Atomic Diversity"}, "ground_state": {"method": "r²SCAN", "program": "our DFT code", "energy_above_hull_meV_per_atom": 6, "magnetic_order": "none"}, "notes_on_the_results": {"notes": ["The remaining notes are on the crystal's structure and ground state.", "The crystal lies 6 meV per atom above another structure of this formula, a measured one (COD 1534486) in space group P2_1/c."]}, "run_times": {"this_property": ["Our DFT code, r²SCAN single point with Bader charges (16 atoms, 243 k-points): 10 s on 16 vCPUs (AMD EPYC)."]}}